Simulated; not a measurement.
{"formula": "Ni2HfSn", "space_group": "Fm-3m", "property": "formation and cohesive energy", "units": {"formation energy": "eV per atom", "cohesive energy": "eV per atom"}, "notes": ["The measured volume is a single paper's, mostly at room temperature, and other papers' can differ from it by 1 or 2%.", "These energies are for 0 K, without zero-point motion, and without spin–orbit coupling unless their method names it.", "The starting structure is a measured one from the Crystallography Open Database, with 4 atoms in the primitive cell.", "A method without structure_from relaxed the crystal itself. Its time sums all of its runs on this crystal, with any search of magnetic orders. A method with structure_from starts from that ground state, whose runs its time leaves out, and so does one with relaxed_again_from, which then relaxes the crystal by its own method. Runs on elements and free atoms, which many crystals share, are mostly left out too. Machines differ, so like runs' times can differ severalfold. K-points are counted before symmetry."], "notes_on_several_methods": [{"methods": ["r²SCAN", "r²SCAN+D3", "r²SCAN+D4", "r²SCAN, corrected for spin–orbit coupling"], "note": "r²SCAN puts grey tin, the reference for Sn, too far below white tin, so a metal's formation energy can be about 0.1 eV too high for each Sn atom."}, {"methods": ["r²SCAN", "r²SCAN+rVV10", "r²SCAN+rVV10, corrected for spin–orbit coupling", "r²SCAN, corrected for spin–orbit coupling"], "note": "In tests, the formation energies of hafnium's oxides and nitrides differed by up to 0.07 eV per atom between programs that used the same functional."}, {"methods": ["B3LYP", "HSE06", "HSE06+D3", "HSEsol", "PBE0", "r²SCAN0", "r²SCANh", "HSE06, corrected for spin–orbit coupling"], "note": "Elemental Ni's magnetic order and energy are in doubt, since its d orbitals have several states. In our tests in HSE06, a ferromagnet of lower symmetry lay 0.05 eV per atom below the cubic one that was compared."}], "calculated": {"the local density approximation": [{"method": "LDA", "program": "our DFT code", "notes": ["Its PAW files were made for PBE, and in tests two programs' LDA formation energies typically differed by 0.01 eV per atom, and by 0.02 in oxides."], "values": {"formation energy": -0.546}, "volume_above_measured_percent": -4.9, "vCPU_hours": 0.041, "longest_run": "Our DFT code, LDA relaxation (4 atoms, 15×15×15 k-mesh, 4 steps): 11 s on 4 vCPUs (Intel Xeon)"}], "GGAs": [{"method": "AM05", "program": "VASP 6.6.1", "values": {"formation energy": -0.546}, "volume_above_measured_percent": -2.4}, {"method": "BLYP", "program": "our DFT code", "values": {"formation energy": -0.35}, "volume_above_measured_percent": 7.0, "vCPU_hours": 0.047, "longest_run": "Our DFT code, BLYP relaxation (4 atoms, 15×15×15 k-mesh, 4 steps): 11 s on 4 vCPUs (Intel Xeon)"}, {"method": "PBE", "program": "our DFT code", "values": {"formation energy": -0.476}, "volume_above_measured_percent": 2.3, "vCPU_hours": 0.049, "longest_run": "Our DFT code, PBE relaxation (4 atoms, 15×15×15 k-mesh, 4 steps): 14 s on 4 vCPUs (Intel Xeon)"}, {"method": "PBEsol", "program": "our DFT code", "values": {"formation energy": -0.527}, "volume_above_measured_percent": -2.0, "vCPU_hours": 0.044, "longest_run": "Our DFT code, PBEsol relaxation (4 atoms, 15×15×15 k-mesh, 4 steps): 11 s on 4 vCPUs (Intel Xeon)"}, {"method": "revPBE", "program": "our DFT code", "values": {"formation energy": -0.454}, "volume_above_measured_percent": 4.1, "vCPU_hours": 0.044, "longest_run": "Our DFT code, revPBE relaxation (4 atoms, 15×15×15 k-mesh, 4 steps): 12 s on 4 vCPUs (Intel Xeon)"}, {"method": "RPBE", "program": "our DFT code", "values": {"formation energy": -0.445}, "volume_above_measured_percent": 4.8, "vCPU_hours": 0.048, "longest_run": "Our DFT code, RPBE relaxation (4 atoms, 15×15×15 k-mesh, 4 steps): 11 s on 4 vCPUs (Intel Xeon)"}], "GGAs with dispersion forces": [{"method": "BEEF-vdW", "program": "VASP 6.6.1", "values": {"formation energy": -0.474}, "volume_above_measured_percent": 3.1}, {"method": "optB86b-vdW", "program": "VASP 6.6.1", "values": {"formation energy": -0.514}, "volume_above_measured_percent": -0.3}, {"method": "optB88-vdW", "program": "VASP 6.6.1", "values": {"formation energy": -0.48}, "volume_above_measured_percent": 1.5}, {"method": "PBE+D3", "program": "our DFT code", "values": {"formation energy": -0.532}, "volume_above_measured_percent": -1.0, "vCPU_hours": 0.047, "longest_run": "Our DFT code, PBE+D3 relaxation (4 atoms, 15×15×15 k-mesh, 4 steps): 11 s on 4 vCPUs (Intel Xeon)"}, {"method": "rev-vdW-DF2", "program": "VASP 6.6.1", "values": {"formation energy": -0.511}, "volume_above_measured_percent": 0.1}, {"method": "revPBE+D3", "program": "our DFT code", "values": {"formation energy": -0.55}, "volume_above_measured_percent": -2.2, "vCPU_hours": 0.044, "longest_run": "Our DFT code, revPBE+D3 relaxation (4 atoms, 15×15×15 k-mesh, 3 steps): 10 s on 4 vCPUs (Intel Xeon)"}, {"method": "rVV10", "program": "VASP 6.6.1", "values": {"formation energy": -0.441}, "volume_above_measured_percent": 3.7}, {"method": "vdW-DF-cx", "program": "VASP 6.6.1", "values": {"formation energy": -0.532}, "volume_above_measured_percent": -1.6}, {"method": "vdW-DF2", "program": "VASP 6.6.1", "values": {"formation energy": -0.326}, "volume_above_measured_percent": 9.6}, {"method": "vdW-DF3-opt2", "program": "VASP 6.6.1", "values": {"formation energy": -0.513}, "volume_above_measured_percent": -0.3}], "meta-GGAs": [{"method": "LAK", "program": "VASP 6.6.1", "values": {"formation energy": -0.327}, "volume_above_measured_percent": 3.6}, {"method": "MS2", "program": "VASP 6.6.1", "values": {"formation energy": -0.503}, "volume_above_measured_percent": -2.3}, {"method": "OFR2", "program": "VASP 6.6.1", "notes": ["In our tests this functional took one or more elements, which it isn't run on, to energies that seem too low by over 0.1 eV per atom. A compound could do the same."], "values": {"formation energy": -0.482}, "volume_above_measured_percent": -1.8}, {"method": "r²SCAN", "program": "our DFT code", "values": {"formation energy": -0.475, "cohesive energy": 5.21}, "volume_above_measured_percent": -0.6, "vCPU_hours": 0.057, "longest_run": "Our DFT code, r²SCAN relaxation (4 atoms, 15×15×15 k-mesh, 4 steps): 13 s on 4 vCPUs (Intel Xeon)"}, {"method": "r²SCAN", "program": "VASP 6.6.1", "values": {"formation energy": -0.478, "cohesive energy": 5.21}, "volume_above_measured_percent": -0.9}, {"method": "r²SCAN+D3", "program": "our DFT code", "values": {"formation energy": -0.509}, "volume_above_measured_percent": -2.1, "vCPU_hours": 0.058, "longest_run": "Our DFT code, r²SCAN+D3 relaxation (4 atoms, 15×15×15 k-mesh, 2 steps): 12 s on 4 vCPUs (Intel Xeon)"}, {"method": "r²SCAN+D4", "program": "our DFT code", "values": {"formation energy": -0.485}, "volume_above_measured_percent": -1.3, "vCPU_hours": 0.061, "longest_run": "Our DFT code, r²SCAN+D4 relaxation (4 atoms, 15×15×15 k-mesh, 4 steps): 16 s on 4 vCPUs (Intel Xeon)"}, {"method": "r²SCAN+rVV10", "program": "our DFT code", "values": {"formation energy": -0.506, "cohesive energy": 5.5}, "volume_above_measured_percent": -1.7, "vCPU_hours": 0.067, "longest_run": "Our DFT code, r²SCAN+rVV10 relaxation (4 atoms, 9×9×9 k-mesh, 5 steps): 8 s on 4 vCPUs (Intel Xeon)"}, {"method": "r²SCAN+rVV10, corrected for spin–orbit coupling", "program": "our DFT code", "structure_from": "r²SCAN+rVV10", "spin_orbit_shift_from": {"formation energy": "r²SCAN+rVV10+SOC in our DFT code"}, "values": {"formation energy": -0.505}, "vCPU_hours": 0.031, "longest_run": "Our DFT code, r²SCAN+rVV10+SOC single point with density of states (4 atoms, 13×13×13 k-mesh): 7 s on 16 vCPUs (AMD EPYC)"}, {"method": "r²SCAN, corrected for spin–orbit coupling", "program": "our DFT code", "structure_from": "r²SCAN", "spin_orbit_shift_from": {"formation energy": "r²SCAN+SOC in our DFT code"}, "values": {"formation energy": -0.474}, "vCPU_hours": 0.062, "longest_run": "Our DFT code, r²SCAN+SOC single point with density of states (4 atoms, 13×13×13 k-mesh): 14 s on 16 vCPUs (Intel Xeon)"}], "hybrid functionals": [{"method": "B3LYP", "program": "our DFT code", "values": {"formation energy": -0.47}, "volume_above_measured_percent": 3.3, "vCPU_hours": 1.1, "longest_run": "Our DFT code, B3LYP relaxation (4 atoms, 7×7×7 k-mesh, 5 steps): 85 s on 16 vCPUs (AMD EPYC)"}, {"method": "HSE06", "program": "our DFT code", "values": {"formation energy": -0.564}, "volume_above_measured_percent": -0.5, "vCPU_hours": 1.4, "longest_run": "Our DFT code, HSE06 single point (4 atoms, 7×7×7 k-mesh, spin-polarised): 2.2 min on 16 vCPUs (Intel Xeon)", "notes_on_the_results": {"notes": ["Its formation energy is from fcc Ni (space group Fm-3m, antiferromagnetic in the lowest state that our search found in HSE06, unlike the real metal), hcp Hf (space group P6_3/mmc) and grey Sn (space group Fd-3m)."]}}, {"method": "HSE06+D3", "program": "our DFT code", "values": {"formation energy": -0.691}, "volume_above_measured_percent": -4.7, "vCPU_hours": 1.2, "longest_run": "Our DFT code, HSE06+D3 relaxation (4 atoms, 7×7×7 k-mesh, 5 steps): 1.9 min on 16 vCPUs (AMD EPYC)"}, {"method": "HSEsol", "program": "our DFT code", "values": {"formation energy": -0.623}, "volume_above_measured_percent": -3.2, "vCPU_hours": 1.5, "longest_run": "Our DFT code, HSEsol relaxation (4 atoms, 7×7×7 k-mesh, 5 steps): 2.5 min on 16 vCPUs (AMD EPYC)"}, {"method": "PBE0", "program": "our DFT code", "values": {"formation energy": -0.573}, "volume_above_measured_percent": -0.5, "vCPU_hours": 1.4, "longest_run": "Our DFT code, PBE0 relaxation (4 atoms, 7×7×7 k-mesh, 3 steps): 92 s on 16 vCPUs (AMD EPYC)", "notes_on_the_results": {"notes": ["Its formation energy is from fcc Ni (space group Fm-3m, antiferromagnetic in the lowest state that our search found in PBE0, unlike the real metal), hcp Hf (space group P6_3/mmc) and grey Sn (space group Fd-3m)."]}}, {"method": "r²SCAN0", "program": "our DFT code", "values": {"formation energy": -0.488}, "volume_above_measured_percent": -2.1, "vCPU_hours": 2.5, "longest_run": "Our DFT code, r²SCAN0 relaxation (4 atoms, 7×7×7 k-mesh, 4 steps): 5.9 min on 16 vCPUs (Intel Xeon)", "notes_on_the_results": {"notes": ["Its formation energy is from fcc Ni (space group Fm-3m, antiferromagnetic in the lowest state that our search found in r²SCAN0, unlike the real metal), hcp Hf (space group P6_3/mmc) and grey Sn (space group Fd-3m)."]}}, {"method": "r²SCANh", "program": "our DFT code", "values": {"formation energy": -0.515}, "volume_above_measured_percent": -1.3, "vCPU_hours": 2.0, "longest_run": "Our DFT code, r²SCANh single point (4 atoms, 7×7×7 k-mesh, spin-polarised): 2.4 min on 16 vCPUs (Intel Xeon)"}, {"method": "HSE06, corrected for spin–orbit coupling", "program": "our DFT code", "structure_from": "HSE06", "spin_orbit_shift_from": {"formation energy": "r²SCAN+SOC in our DFT code"}, "values": {"formation energy": -0.563}, "vCPU_hours": 0.058, "longest_run": "Our DFT code, r²SCAN+SOC single point with density of states (4 atoms, 13×13×13 k-mesh): 13 s on 16 vCPUs (Intel Xeon)", "notes_on_the_results": {"notes": ["Its formation energy is from fcc Ni (space group Fm-3m, antiferromagnetic in the lowest state that our search found in HSE06, unlike the real metal), hcp Hf (space group P6_3/mmc) and grey Sn (space group Fd-3m)."]}}]}, "without_a_value": [{"methods": ["PBE+U in our DFT code"], "why": "Our set-up doesn't run it: PBE+U's Hubbard U and elements' energies were fitted to oxides, and don't hold in an alloy."}, {"methods": ["SCAN in VASP"], "why": "Our set-up doesn't run it."}, {"methods": ["revTPSS in VASP"], "why": "Our set-up doesn't run it."}]}